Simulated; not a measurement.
{"formula": "Sc3FeSn3", "space_group": "C2/m", "property": "Bader charges", "method": {"name": "r²SCAN, with Bader's analysis of the density", "program": "our DFT code", "known_error": "In our tests on over 100 crystals, our DFT code's and VASP's mean charges of an element differed by 0.01 e in the median, and by about 0.3 e at most, in perchlorates, where our DFT code's match a calculation with all the electrons."}, "notes": ["Sites are numbered by element in the order of the structure's list, and are given only where an element's atoms differ by 0.05 e or more.", "A Bader charge is not an oxidation state: in a salt it's usually smaller, and in an alloy it also counts how the atoms share the space.", "Our own script averages the atoms' charges, and gives any maximum of the density on a bond between two like atoms of a non-metal or metalloid to those atoms.", "Electrons between the atoms, as in an electride, count as an atom's unless the density has a maximum there.", "The values leave out spin–orbit coupling.", "The remaining notes are on the crystal's structure and ground state.", "r²SCAN puts the magnetic metals Cr, Fe and Co too low in energy beside many of their compounds, so one that has been made can seem unstable, most of all where that element is among its competing phases.", "r²SCAN can give a metal moments that are too large, or that the real one lacks, and can choose the wrong order."], "caution": "The crystal's structure or ground state is in some doubt; see the notes after the results.", "structure": {"cell": {"a": 10.774, "b": 4.285, "c": 14.131, "beta": 108.95}, "sites": [["Sc", "4i", 0.0396, 0, 0.3865], ["Sc", "4i", 0.087, 0, 0.9177], ["Sc", "4i", 0.2379, 0, 0.2248], ["Fe", "4i", 0.2721, 0, 0.595], ["Sn", "4i", 0.3619, 0, 0.4429], ["Sn", "4i", 0.3606, 0, 0.927], ["Sn", "4i", 0.4725, 0, 0.762]], "relaxed_in": "r²SCAN", "starting_structure": "a guess, made by putting other elements into a known structure and scaling its cell"}, "values": {"mean_charges_e": {"Sc": 1.46, "Fe": -0.36, "Sn": -1.34}, "charges_of_unlike_sites_e": {"Sn1": -1.03, "Sn2": -1.49, "Sn3": -1.51}, "mean_basin_volumes_Å3": {"Sc": 13.1, "Fe": 17.6, "Sn": 32.4}}, "ground_state": {"method": "r²SCAN", "program": "our DFT code", "energy_above_hull_meV_per_atom": 109, "magnetic_order": "antiferromagnetic", "kind_of_order_is_decided_in_this_method": false}, "notes_on_the_results": {"notes": ["The remaining notes are on the crystal's structure and ground state.", "The magnetic order is undecided, since the lowest states are too close to rank with confidence."]}, "run_times": {"this_property": ["Our DFT code, r²SCAN single point with Bader charges (28 atoms, 192 k-points, spin-polarised): 22 min on 16 vCPUs (Intel Xeon)."]}}